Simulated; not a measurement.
{"formula": "TaNi3", "space_group": "P2_1/m", "property": "relaxed structure and ground state", "method": {"name": "RPBE", "program": "dft", "in_general": "The crystal is relaxed with density functional theory in a plane-wave PAW code, using RPBE, a GGA functional, with spin. DFT starts from a learned potential's guess (PET-MAD or PET-OMat) where that lies near the starting structure, and from the starting structure too where the guess goes far. A few collinear magnetic orders are tried wherever a moment survives, and the relaxation keeps the starting symmetry unless such an order lowers it. All this is at 0 K, for perfectly ordered crystals, without zero-point energy, spin–orbit coupling, a Hubbard U or long-range dispersion forces."}, "values": {"volume_Å3_per_atom": 12.66, "density_g_per_cm3": 11.7, "formation_energy_eV_per_atom": -0.35, "band_gap_eV": 0.0, "magnetic_order": "none"}, "structure": {"cell": {"a": 4.58, "b": 5.166, "c": 8.718, "beta": 100.82}, "sites": [["Ta", "2e", 0.1123, 0.25, 0.3781], ["Ta", "2e", 0.2897, 0.25, 0.8726], ["Ni", "2e", 0.7014, 0.25, 0.1266], ["Ni", "2e", 0.8686, 0.25, 0.624], ["Ni", "4f", 0.2054, 0.0012, 0.1233], ["Ni", "4f", 0.3855, 0.5023, 0.6266]], "relaxed_in": "RPBE", "starting_structure": "a calculated one from the Materials Project", "before_relaxation": {"space_group": "P2_1/m", "cell": {"a": 4.5, "b": 5.078, "c": 8.564, "beta": 100.88}, "sites": [["Ta", "2e", 0.1125, 0.25, 0.3782], ["Ta", "2e", 0.2895, 0.25, 0.8725], ["Ni", "2e", 0.7021, 0.25, 0.1266], ["Ni", "2e", 0.8658, 0.25, 0.6238], ["Ni", "4f", 0.2058, 0.0013, 0.1232], ["Ni", "4f", 0.3859, 0.5026, 0.6267]]}}, "notes_on_the_results": {"notes": ["Relaxed TaNi₃: space group P2_1/m, 16 atoms in the primitive cell, 12.66 Å³ per atom, 11.70 g/cm³", "Neighbours: Ta1 has 12 Ni at 2.58 to 2.67 Å [anticuboctahedron]. Ta2 has 12 Ni at 2.58 to 2.65 Å [cuboctahedron]. Ni1 has 4 Ta (2 at 2.58, 1 at 2.61 and 1 at 2.62 Å) and 8 Ni at 2.60 to 2.65 Å [cuboctahedron]. Ni2 has 8 Ni at 2.57 to 2.70 Å and 4 Ta (2 at 2.58, 1 at 2.60 and 1 at 2.62 Å) [anticuboctahedron]. Ni3 has 8 Ni at 2.57 to 2.65 Å and 4 Ta at 2.62 to 2.67 Å [cuboctahedron]. Ni4 has 8 Ni at 2.56 to 2.70 Å and 4 Ta at 2.61 to 2.64 Å [anticuboctahedron]. The shortest Ta–Ta distance is 3.62 Å.", "Formation energy: −0.350 eV per atom, from bcc Ta (space group Im-3m) and ferromagnetic fcc Ni (space group Fm-3m).", "Magnetism: no moments. No lower state came from starting with parallel spins.", "Band gap (RPBE): none, so it is a metal. The density of states at the Fermi level, averaged over about 0.1 eV, is 0.50 per eV per atom."]}, "run_times": {"this_calculation": ["RPBE single point, 2 runs (16 atoms): 10 s (168 k-points, light settings) and 17 s (48 k-points, spin-polarised) on 4 vCPUs (AMD EPYC).", "RPBE single point, 3 runs (16 atoms): from 10 s (168 k-points, spin-polarised, light settings) to 28 s (440 k-points) on 16 vCPUs, summing to 48 s.", "RPBE relaxation (16 atoms, 192 k-points, 6 steps): 22 s on 16 vCPUs (AMD EPYC).", "RPBE single point with band energies (16 atoms, 224 k-points, bands at 312 k-points): 21 s on 16 vCPUs (Intel Xeon).", "Together these used 26 vCPU-minutes."]}}